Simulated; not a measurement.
{"property": "XPS core-level shifts at a defect", "host": "monoclinic HfO₂", "formula": "HfO2", "space_group": "P2_1/c", "defect": "C on a site of O next to Nb on a site of Hf", "symbol": "C_O–Nb_Hf(-1)", "charge": -1, "series": ["Core-level shifts of C in monoclinic HfO₂", "Core-level shifts of Nb in monoclinic HfO₂", "Core-level shifts of the host's atoms around a guest on a site of O next to Nb on a site of Hf in monoclinic HfO₂"], "method": "Every value is calculated by DFT, and not measured, in the plane-wave PAW program VASP 6.6.1. The cell has 144 sites, on a lattice from r²SCAN in our DFT code, with one mean-value k-point, a cutoff of 410 eV and the PAW files C, Hf_sv_GW, Nb_sv and O. The start is the lowest state of this charge in an earlier search of many sites, shapes and spins, in r²SCAN and HSE06. Its relaxation is in the meta-GGA r²SCAN, as a closed shell. That state's bonds, charges and core levels are used to choose at most three atoms, within 5.5 Å of the defect. On that structure, r²SCAN, the screened hybrid HSE06 and the GGA PBEsol give each one's binding energy as the difference of two total energies (ΔSCF), without and with a whole core hole. Its electron leaves the cell, the valence electrons relax, and the atoms and the other core electrons are held. The hole has no spin, and there is no spin–orbit coupling. Such an energy holds a constant of the PAW file, so only its shift is given, from a reference in the same supercell. Our own code aligns each cell with the perfect one by its far atoms' core levels, and takes out the potential of a charged defect's images, as Kumagai and Oba's point charges (Phys. Rev. B 89, 195205) in the crystal's calculated static permittivity. Bader charges are from critic2, with the smooth valence density summed in the whole density's basins, so they can differ from all-electron ones. The warm-ups start from neutral atoms' density, which in a charged cell draws a harmless warning from VASP's mixer (BRMIX).", "definitions": "A positive shift is to a higher binding energy. It's that between two peaks of one sample, with one Fermi level, in the limit of few defects. A defect that moves the Fermi level also moves all the peaks together, which isn't counted. A charged defect's own potential is counted, with no screening by free carriers or by a nearby defect of the other sign. The initial-state part is from the Kohn–Sham core level in the ground state, and the screening part is the rest, which is negative where the electrons screen the hole better than at the reference. The final state is the one that an SCF with a closed shell reached, and there are no satellites, widths or intensities. Few atoms lie beside a dilute defect, so a shift doesn't show that its peak could be seen. A small v is a vacancy.", "lab_check": "This method missed its lab check, whose mark was a mean miss of 25%. On 36 shifts of a host's atom with one or two known bonds changed, r²SCAN's mean miss was 0.63 eV, or 56% of the measured shifts' mean size (59% in HSE06 and 52% in PBEsol). Of the 34 that were measured at 0.3 eV or more, it gave 33 the right sign and 1 almost no shift, but it gave the smaller shift of Si–H in silicon the wrong sign. All are lines of O, C, Si, Ge or As, so no metal's line was checked, and none was measured at a lone defect in a bulk crystal. They are of the same bond at a surface, at an interface or in a film, where its strain, screening and charge differ. Our shift was too large in 13 of the 14 where our defect was charged (mostly O–H), and too small in 15 of the 22 where it was neutral. On 6 shifts between two forms of a guest, mostly in heavily doped or implanted samples, r²SCAN's mean miss was 2.55 eV (89%), with every sign right. Most of that miss is from two shifts in SiO₂ between forms of opposite charge, which it made about 2.5 times too large.", "known_error": "In our tests in r²SCAN, a cell about twice as large moved 35 shifts at 16 charged defects by a mean 0.02 eV (1.5% of their mean size) and at most 0.08, and 12 shifts at 6 neutral ones by a mean 0.04 eV (6%) and at most 0.15, at a deep defect in silicon. A cutoff of 600 eV with harder PAW files for the light elements moved 20 shifts by a mean 0.01 eV (0.7%). Like atoms' core levels in the perfect cells differ by up to 0.04 eV, and mostly by under 0.01, so a shift of under 0.1 eV means little. Searching 61 defects again, with three times the random moves, found a lower state at 7 of their 183 stable charges (4%).", "notes": ["In our tests on a few gas molecules, this PAW file for Hf, with its frozen core, made Hf 4f shifts from the HfO₂ molecule's line about 0.3 eV (19%) larger than all-electron ΔSCF's in PySCF."], "lines": [{"line": "C 1s", "atom": "C1", "which": "the defect's own C", "neighbours_in_r²SCAN": "1 Nb at 1.92 Å and 3 Hf at 2.20 to 2.25 Å", "Bader_charge_in_r²SCAN_e": -1.62, "against": "the line of C_i(+4) in the same crystal", "shift_eV": {"r²SCAN": -11.37, "HSE06": -11.45, "PBEsol": -10.7}, "agreement_between_methods": "The three methods agree on the sign. They span 0.75 eV, or 7% of their mean size.", "parts_in_r²SCAN_eV": {"initial_state": -9.84, "screening": -1.53}, "alignment_and_images_included_in_r²SCAN_eV": -0.94, "reference_sites_in_r²SCAN": [{"neighbours": "4 O at 1.39 to 1.43 Å and 4 Hf at 2.61 to 2.81 Å", "Bader_charge_e": 2.1}]}, {"line": "Nb 3d", "atom": "Nb2", "which": "the defect's own Nb", "neighbours_in_r²SCAN": "1 C at 1.92 Å and 6 O at 2.03 to 2.28 Å", "Bader_charge_in_r²SCAN_e": 2.48, "against": "the line of Nb_Hf(+1) in the same crystal", "shift_eV": {"r²SCAN": -2.38, "HSE06": -2.61, "PBEsol": -2.21}, "agreement_between_methods": "The three methods agree on the sign. They span 0.40 eV, or 17% of their mean size.", "parts_in_r²SCAN_eV": {"initial_state": -2.1, "screening": -0.28}, "alignment_and_images_included_in_r²SCAN_eV": -0.36, "reference_sites_in_r²SCAN": [{"neighbours": "7 O at 1.93 to 2.24 Å", "Bader_charge_e": 2.83}]}, {"line": "Hf 4f", "atom": "Hf6", "which": "the Hf whose bonds the defect changes most, or one of several such, which is on or near a site of its own, 2.2 Å from the nearest part of the defect", "neighbours_in_r²SCAN": "6 O at 2.05 to 2.27 Å and 1 C at 2.20 Å", "Bader_charge_in_r²SCAN_e": 2.54, "against": "the line of Hf in the perfect crystal", "shift_eV": {"r²SCAN": -0.86, "HSE06": -0.88, "PBEsol": -0.8}, "agreement_between_methods": "The three methods agree on the sign. They span 0.08 eV, or 9% of their mean size.", "parts_in_r²SCAN_eV": {"initial_state": -0.59, "screening": -0.27}, "alignment_and_images_included_in_r²SCAN_eV": -0.17, "reference_sites_in_r²SCAN": [{"neighbours": "7 O at 2.04 to 2.25 Å", "Bader_charge_e": 2.65}]}], "structure_in_r²SCAN": {"shape": "One C lies on a 4-fold site of O, with 1 Nb at 1.92 Å, 3 Hf at 2.20 to 2.25 Å and 5 O at 2.64 to 2.81 Å. One Nb lies on a 7-fold site of Hf, with 1 C at 1.92 Å and 6 O at 2.03 to 2.28 Å. Those two atoms are 1.92 Å apart. The site of O that holds C is of kind 1 of 2, which has 4 Hf at 2.14 to 2.25 Å in the perfect crystal.", "largest_force_eV_per_Å": 0.02, "triplet_above_the_closed_shell_at_this_structure_and_k_point_eV": 2.63, "nearest_and_most_shifted_atoms": {"columns": "atom, x, y and z (Å from the defect's middle), Bader charge (e), and initial-state shift (eV; C 1s, Hf 4f, Nb 3d and O 1s) from its own site in the perfect crystal, or for one of the defect's own atoms from its reference", "rows": ["C1 -0.259 -0.667 -0.636 -1.62 -9.84", "Nb2 0.259 0.667 0.636 +2.48 -2.10", "O3 1.470 2.162 -0.015 -1.27 -0.01", "O4 2.006 -0.334 1.000 -1.26 -0.03", "O5 -1.267 1.795 1.668 -1.33 -0.13", "Hf6 -1.873 -1.828 0.295 +2.54 -0.59", "Hf7 -1.444 0.290 -2.283 +2.56 -0.55", "Hf8 0.708 -2.272 -1.874 +2.57 -0.46", "O9 -0.782 -0.812 1.983 -1.33 -0.18", "O10 1.041 1.362 2.659 -1.28 -0.31", "O11 -0.873 1.880 -0.930 -1.33 -0.23", "O12 -2.693 -1.190 -1.593 -1.29 -0.30", "O13 0.103 -0.836 -3.347 -1.35 -0.22", "O14 -0.837 -3.457 -0.899 -1.35 -0.25", "O15 2.494 -1.252 -1.633 -1.29 -0.20", "O16 1.512 -2.991 0.003 -1.29 -0.22", "O17 -3.123 -0.386 1.048 -1.30 -0.27", "O18 -3.629 -2.973 -0.002 -1.30 -0.30", "O19 1.903 -3.834 -2.603 -1.30 -0.29"]}, "references": {"C_i(+4)": "One C lies between the sites, with 4 O at 1.39 to 1.43 Å and 4 Hf at 2.61 to 2.81 Å. Of the host's other atoms, these have drawn apart: Hf–O from 2.14 to 2.90 Å, O–Hf from 2.16 to 2.97 Å and Hf–O from 2.14 to 2.81 Å.", "Nb_Hf(+1)": "One Nb lies on a 7-fold site of Hf, with 7 O at 1.93 to 2.24 Å."}, "primitive_cell_Å": ["5.1136 0.0000 -0.0068", "0.0000 5.1816 0.0000", "-0.8647 0.0000 5.2237"], "supercell_matrix": [[-1, 2, -1], [1, 2, 1], [2, -1, -1]], "nearest_image_Å": 12.4}, "run_times": ["r²SCAN relaxation in VASP, with core levels and a triplet's single point, 3 runs (144 to 145 atoms): 564 to 1,064 s each on 16 vCPUs (AMD EPYC, Intel Xeon).", "r²SCAN relaxation of the perfect cell in VASP, with core levels and Bader charges (144 atoms): 341 s on 16 vCPUs (AMD EPYC).", "r²SCAN single point in VASP, and its Bader charges in critic2, 4 runs (144 to 145 atoms): 223 to 361 s each on 16 vCPUs (AMD EPYC, Intel Xeon).", "r²SCAN single points without a core hole and with each, in VASP, from a semilocal warm-up, 5 runs (144 to 145 atoms): 415 to 1,157 s each on 16 vCPUs (AMD EPYC, Intel Xeon).", "HSE06 single point without a core hole, in VASP, from a semilocal warm-up, 4 runs (144 to 145 atoms): 1,096 to 2,085 s each on 16 vCPUs (AMD EPYC, Intel Xeon).", "HSE06 single point with a core hole, in VASP, from a semilocal warm-up, 8 runs (144 to 145 atoms): 1,254 to 2,611 s each on 16 vCPUs (AMD EPYC, Intel Xeon).", "PBEsol single points without a core hole and with each, in VASP, from a semilocal warm-up, 5 runs (144 to 145 atoms): 272 to 549 s each on 16 vCPUs (AMD EPYC, Intel Xeon).", "PBEsol single point without a core hole, in VASP, from a semilocal warm-up (144 atoms): 222 s on 16 vCPUs (AMD EPYC)."]}